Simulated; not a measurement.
{"formula": "YHSe", "space_group": "P-6m2", "property": "band gap", "method": {"name": "HSE06, without phonons or spin–orbit coupling, but for the values that name the coupling", "program": "dft", "known_error": "In our tests on 150 semiconductors to which it gave 1 to 4 eV, HSE06 missed the measured gap by 0.3 eV on average, and was up to about 1 eV too narrow in ionic ones."}, "structure": {"cell": {"a": 3.839, "c": 3.919}, "sites": [["Y", "1a", 0, 0, 0], ["H", "1c", "1/3", "2/3", 0], ["Se", "1f", "2/3", "1/3", 0.5]], "relaxed_in": "r²SCAN", "starting_structure": "a calculated one from the Materials Project"}, "values": {"band_gap_eV": 2.31, "gap_type": "indirect", "valence_top_at": "A", "conduction_bottom_at": "Γ", "least_direct_gap_eV": 2.74, "least_direct_gap_at": "A", "band_gap_with_spin_orbit_eV": 2.3}, "ground_state": {"method": "r²SCAN", "program": "dft", "energy_above_hull_meV_per_atom": 0, "band_gap_eV": 2.07, "magnetic_order": "none"}, "notes_on_the_results": {"notes": ["The gap with spin–orbit coupling is HSE06's, less the 0.01 eV that the coupling takes from the gap in r²SCAN on this structure.", "The remaining notes are on the crystal's structure and ground state.", "An estimate puts this formula's other structure higher. It rests on a stored DFT result in the DFT code's r²SCAN+rVV10, shifted by a fit to the scale of the DFT code's r²SCAN. Only the shift depends on a structure that a learned potential relaxed."]}, "run_times": {"this_property": ["HSE06 single point with band energies (3 atoms, 6×6×6 k-mesh, bands at 1 k-point): 6 s on 16 vCPUs (AMD EPYC).", "r²SCAN+SOC single point with band energies (3 atoms, 6×6×6 k-mesh, with a search for the band edges over many further k-points): 10 s on 4 vCPUs (AMD EPYC).", "Together these used 2.3 vCPU-minutes.", "Of these, the runs added for a study of the band edges with spin–orbit coupling (methods run: r²SCAN+SOC) used 40 vCPU-seconds.", "A calculation may also rest on runs that weren't added for it."]}}